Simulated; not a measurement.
{"formula": "LiCaWF8", "space_group": "I-4", "property": "magnetic ground state among collinear orders", "method": {"name": "r²SCAN+U (U = 3 eV on W)", "program": "dft", "known_error": "On oxides and halides with a U in our tests, it told rightly whether a magnet has a net moment or is an antiferromagnet in 158 of 184, missed measured ordered moments by 0.3 μB on average, and gave an order to 10 of 11 that really have none. Its competing phases and elements may have used any of our builds. Put on one zero, their energies agreed within 0.13 meV per atom in nine of ten, but about one magnetic run in fifty ended in another state."}, "notes": ["The moments are spins alone, and a site's is that within a sphere whose radius is about 0.4 of its atom's shortest bond. That holds only a third to three quarters of a 4d or 5d ion's spin.", "The values with spin–orbit coupling rest on a further run, with no atom moved and the spins started along c. All the others leave it out.", "The gap in r²SCAN+U may be too narrow, but a U on Mo or W can also open a gap in a crystal that is really a metal.", "The magnetic orders were compared without spin–orbit coupling, which is strong on W, and can change which is lowest.", "A U can give moments to a compound with one d electron that really has none, as it does the metal SrVO₃, and VO₂, whose ions really pair."], "caution": "Some of these results are doubtful; see the notes after them.", "structure": {"cell": {"a": 5.066, "c": 10.379}, "sites": [["Li", "2a", 0, 0, 0], ["Ca", "2c", 0, 0.5, 0.25], ["W", "2b", 0, 0, 0.5], ["F", "8g", 0.1403, 0.193, 0.6496], ["F", "8g", 0.1877, 0.7137, 0.069]], "relaxed_in": "r²SCAN+U (U = 3 eV on W)", "starting_structure": "a calculated one, made by putting other elements into a structure from the Materials Project or the Crystallography Open Database and relaxing it with the learned potential PET-OMat"}, "values": {"magnetic_order": "ferromagnetic", "kind_of_order_is_decided_in_this_method": false, "net_moment_μB_per_formula_unit": 1.0, "magnetisation_T": 0.088, "site_moments_μB": {"W": 0.5}, "with_spin_orbit": {"sizes_of_spin_moments_μB": {"W": 0.5}, "net_spin_moment_μB_per_formula_unit": 0.99}, "without_it_on_the_same_k_points": {"sizes_of_spin_moments_μB": {"W": 0.5}, "net_spin_moment_μB_per_formula_unit": 1.0}, "list_of_orders": [{"order": "parallel spins", "energy_meV_per_magnetic_atom": 0}, {"order": "spins opposed in none of the W–W pairs at 5.07 Å and all at 6.31 Å", "energy_meV_per_magnetic_atom": 0.0}, {"order": "spins opposed in half of the W–W pairs at 5.07 Å and half at 6.31 Å", "energy_meV_per_magnetic_atom": 0.0}, {"order": "spins opposed in all of the W–W pairs at 5.07 Å and half at 6.31 Å", "energy_meV_per_magnetic_atom": 0.1}]}, "ground_state": {"method": "r²SCAN+U", "program": "dft", "energy_above_hull_meV_per_atom": 14}, "notes_on_the_results": {"notes": ["By their coarse meshes of k-points, the list's energies can be several meV off.", "The lowest orders that were compared lie within 1 meV per magnetic atom of each other, so in this method the crystal would order only below about 10 K, if at all, unless other pairs of spins couple more strongly.", "The magnetic order is undecided, since the lowest states are too close to rank with confidence. One of them has opposed spins and no net moment, and the values are for another.", "This is the lowest state found from five collinear starts. The list's distances and energies, per W, are from rougher runs with fewer k-points, on the structure relaxed from parallel spins. With the full k-points, and relaxed only where that promised a gain, the best other state lies within 0.1 meV per W of it. In the rougher runs, an opposed order at +0.1 meV per W has a gap in r²SCAN+U that is 0.14 eV wider than parallel spins'. The list leaves out the state without moments, which lies at +994.", "The electrons with a U may settle in several states, and this is the lowest that a search found in this cell."]}}